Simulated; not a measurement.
{"formula": "Fe7Se8", "space_group": "P3_121", "property": "refractive index and optical absorption", "method": {"name": "r²SCAN by independent particles, moved to HSE06's gap, without excitons, local fields, phonons or spin–orbit coupling", "program": "dft", "known_error": "We have no test on magnets, and in our tests on 54 other crystals with direct gaps over 1.2 eV, it missed the refractive index measured below the gap by 3% on average."}, "notes": ["HSE06 can open a false gap in a magnetic chalcogenide, pnictide or intermetallic compound of V, Cr, Fe, Co or Ni that is really a metal, or make a real gap far too wide: in one of our tests three times the measured one.", "The onsets share the error of HSE06's gap. In our tests on 44 magnetic insulators of 3d metals, HSE06 missed the measured gap, mostly an edge of absorption, by 0.7 eV on average, and was usually too wide.", "The remaining notes are on the crystal's structure and ground state.", "r²SCAN's large moments can open a gap in a chalcogenide or pnictide of Fe, Co or Ni that is really a metal, as FeSe is, though a real gap may also be over twice as wide.", "r²SCAN can choose the wrong magnetic order, or give one to a crystal that really has none."], "caution": "Some of these results are doubtful; see the notes after them.", "values": {"refractive_index_at_long_wavelengths": 4.14, "electronic_permittivity": 17.1, "refractive_index_at_589_nm": 4.09, "refractive_index_at_589_nm_by_polarisation": {"across c": 4.05, "along c": 4.23}, "birefringence_at_long_wavelengths": 0.253, "birefringence_at_589_nm": 0.183, "abbe_number": null, "onset_of_direct_absorption_at_1_per_μm_eV": 1.23, "onset_above_band_gap_eV": 0.13, "onset_of_direct_absorption_at_10_per_μm_eV": 1.42, "direct_absorption_at_589_nm_per_μm": 58, "efficiency_of_an_ideal_solar_cell_0.5_μm_thick_by_direct_absorption_percent": 28.4}, "structure": {"cell": {"a": 7.275, "c": 18.036}, "sites": [["Fe", "3a", -0.0631, 0, "1/3"], ["Fe", "3a", 0.5308, 0, "1/3"], ["Fe", "3b", -0.0238, 0, "5/6"], ["Fe", "6c", 0.0053, 0.4695, 0.005], ["Fe", "6c", -0.0039, 0.4607, 0.4992], ["Se", "6c", 0.1768, 0.339, 0.0957], ["Se", "6c", 0.1742, 0.3279, 0.4122], ["Se", "6c", 0.1726, 0.3312, 0.746], ["Se", "6c", 0.3388, 0.67, 0.2517]], "relaxed_in": "r²SCAN", "starting_structure": "one from the Crystallography Open Database, whose cell is measured, but whose atoms' places may be assumed or poorly refined"}, "ground_state": {"method": "r²SCAN", "program": "dft", "energy_above_hull_meV_per_atom": 105, "magnetic_order": "ferrimagnetic"}, "notes_on_the_results": {"notes": ["Every transition is moved up by 0.97 eV, which makes the least direct gap 1.16 eV, as in HSE06. The band gap in HSE06 is 1.10 eV, and without a phonon or the flip of a spin nothing is absorbed between the two.", "The transition across r²SCAN's least direct gap, at Γ, is forbidden or nearly so: its Kane energy 2|p|²/m is under 0.01 eV. The first transition at that point whose mean Kane energy is 1 eV or more lies 0.50 eV higher.", "Some polarisation reaches 1 per μm at 1.22 eV, and at 1.35 eV all of them do, a spread of 0.13 eV. By axis, it is first reached at 1.22 eV across c and 1.35 eV along c.", "Up to 8 eV, the mean ε₂, smoothed by 0.1 eV, has a peak of 23 at 1.9 eV.", "Light of 589 nm lies above the direct gap, so the index there is the real part of a complex one, which we haven't tested and which can change fast with the wavelength. The mean index doesn't rise from 656 nm to 486, where it is 4.74 and 3.25, so it has no Abbe number.", "Sunlight (AM1.5G) offers 44.3 mA/cm² above the band gap of 1.10 eV, of which a film 500 nm thick on a mirror, with no reflection at its front, absorbs 38.5 by direct transitions. With only the radiative loss of a perfect absorber with that gap, a film's efficiency would be 28.4%. That is as uncertain as the absorption near the edge.", "The shift exceeds the gap that it corrects, so the strength of the absorption near the edge is uncertain. Where that absorption is strong, the index is uncertain too, even at long wavelengths. In a magnet one shift for all transitions is crude, and those within an ion's own shell, which colour many such crystals, are missing.", "The remaining notes are on the crystal's structure and ground state.", "The crystal's relaxation moved far from the starting structure.", "Its volume ends 6% larger than in the measured structure from which it began, which is beyond the usual error."]}, "run_times": {"this_property": ["HSE06 single point with band energies (45 atoms, 9 k-points, bands at 3 k-points, spin-polarised): 6.0 min on 32 vCPUs (AMD EPYC).", "r²SCAN single point with independent-particle optics (45 atoms, 50 k-points, 633 bands, k·p interpolation between the k-points, spin-polarised): 5.7 min on 16 vCPUs (AMD EPYC).", "r²SCAN single point with independent-particle optics (45 atoms, 50 k-points, 1 k-point for the optics, 158 empty bands, spin-polarised): 8.6 min on 16 vCPUs (AMD EPYC).", "Together these used 7.0 vCPU-hours."]}}